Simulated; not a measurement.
{"material": "Fd-3m TiW(100) [bcc (100)] on Cmcm TaB(010)", "family": "joints between two conductors", "design": {"substrate": "TaB", "film": "TiW", "fit": 1}, "method": "One abrupt interface between two stoichiometric slabs in vacuum, at 0 K, with the film strained to the substrate. Indices are on the axes of each space group's standard setting. Each crystal was relaxed beforehand in r²SCAN+rVV10 in VASP. The learned potential PET-MAD ranked its faces and endings, and with D3 chose the arrangement, and but for magnetic metals and some other magnets set the film's thinning and inner displacements and each slab's far face, which DFT holds as they are. r²SCAN+rVV10 in our DFT code (PAW, 480 eV, dipole correction) relaxed up to 6 Å on each side of the interface, and the same atoms of each slab alone, for up to three pairs of endings. The values are those of the pair with the highest work of separation less the cost of its two cuts, which is the potential's less what the bare slabs gain in DFT.", "check_against_measurements": {"summary": "The works were compared with published values for 30 pairs. The 6 pairs of solid elements, whose values rest on estimated surface energies, were 0.27 J/m² off (root mean square), but the 24 of a metal on a carbide, nitride or boride, mostly measured as liquid drops and then raised by 28% (the median by which the solid metals' calculated surface energies exceed their liquids' measured surface tensions), were 1.3 J/m² too high on average, and their differences hardly beat predicting none (1.15 against 1.26 J/m²). The work functions of 41 faces, nearly all of elements, were 0.31 eV off, and 0.11 eV too low on average. Works between other compounds, and the distance, are unchecked. About a fifth of the library was added after this comparison: most of its magnets, ordered alloys and semimetals, every crystal of over 24 atoms, and those with Pr, Nd or a noble gas.", "properties": {"work of separation": {"bar": "missed, with an error in a change of 1.18 J/m², against a bar of 0.45 and 1.44 for predicting no change", "least_change_taken_as_resolved": "1.45 J/m²"}, "contact potential": {"bar": "missed, with an error in a change of 0.41 eV, against a bar of 0.30 and 0.82 for predicting no change", "least_change_taken_as_resolved": "0.45 eV"}}}, "warnings": ["TiW is a small ordered cell, which stands for a crystal whose mixed atoms are usually disordered.", "Nothing tests how far the two crystals would react in time, or whether this interface could be grown. Other faces, endings or oxygen contents can give very different values."], "substrate": {"formula": "TaB", "space_group": "Cmcm", "lattice_lengths_A": [3.273, 8.664, 3.15], "face": "(010)", "cells_in_the_ending": 1, "outer_planes_before_relaxing": "Ta, B at 0.7 Å, B at 1.8 Å, Ta at 2.5 Å", "on_the_relaxed_bare_face": "each element's outermost atom lies at a depth of 0.0 Å for Ta and 0.7 Å for B", "bare_work_function_eV": 4.42}, "film": {"formula": "TiW", "space_group": "Fd-3m", "lattice_lengths_A": [6.341, 6.341, 6.341], "face": "(100)", "cells_in_the_ending": 1, "outer_planes_before_relaxing": "TiW, TiW at 1.6 Å", "on_the_relaxed_bare_face": "each element's outermost atom lies at a depth of 0.0 Å for Ti and 0.3 Å for W", "note": "The lattice lengths are the unstrained crystal's, and the bare levels the strained film's.", "bare_work_function_eV": 3.76}, "fit": "1 cell of TiW(100) on 2 of TaB(010), with [01-1] along [101], in 20.6 Å² and 40 atoms; the film is strained by +3.2% and −0.6% in the plane and −1.6% along its normal", "values": {"work_of_separation_J_per_m2": 7.34, "shortest_distance_across_A": 2.48, "contact_potential_eV": -0.66}, "standard_errors": {}, "definitions": {"work_of_separation_J_per_m2": "The energy to part the interface into two relaxed slabs, with the film still strained.", "shortest_distance_across_A": "The shortest distance between an atom of the substrate and one of the film.", "contact_potential_eV": "The film's work function less the substrate's, on the bare faces that join."}, "search": ["the learned potential PET-MAD, with D3's dispersion, relaxed 32 placings of 2 pairs of endings, and has a work of separation of 7.39 J/m² for this one", "TaB ends, before relaxing and in one cell of its face, in Ta, B at 0.7 Å, B at 1.8 Å, Ta at 2.5 Å", "TiW ends, before relaxing and in one cell of its face, in TiW, TiW at 1.6 Å", "TiW's indices are on its ordered cell's axes, and its (100) is the (100) face of its parent bcc"], "other_endings": ["in the same DFT with TaB ending in B, Ta at 0.7 Å, Ta at 2.5 Å, which ranks 2.22 J/m² behind: contact potential −1.16 eV and work of separation 5.00 J/m², with a bare work function of 4.93 eV for TaB and Ti–B nearest across (its joined cell's furthest atom, of B, moved 0.41 Å)"], "bonding": "shortest distance across 2.48 Å (W–B, the film's atom first); contacts within 1.17 times their covalent radii and 0.7 Å of both atoms' shortest: W–B 4.8 per nm² at 2.48 Å, Ti–B 4.8 per nm² at 2.49 Å, W–Ta 24.2 per nm² at 2.84–3.25 Å, Ti–Ta 24.2 per nm² at 2.85–3.21 Å", "structure": {"cell_A": [[3.15, 3.273, 0.0], [-3.15, 3.273, 0.0], [0.0, 0.0, 38.4]], "symbols": "Ta B B Ta Ta B B Ta Ta B B Ta Ta B B Ta Ta B B Ta Ta B B Ta Ti W Ti W Ti W Ti W Ti W Ti W Ti W Ti W", "substrate_atoms": 24, "positions_from_the_learned_potential_A": [[-2.37, 3.27, 7.32], [-0.79, 4.91, 8.08], [0.79, 1.63, 9.06], [2.36, 3.27, 9.82], [0.79, 1.64, 11.62], [2.36, 3.27, 12.35], [-2.36, 3.27, 13.39], [-0.79, 4.91, 14.12], [-2.36, 3.27, 15.93], [-0.79, 4.91, 16.66], [0.79, 1.64, 17.69], [2.37, 3.27, 18.47], [0.79, 3.27, 7.32], [-0.79, 1.63, 8.08], [0.79, 4.91, 9.06], [-0.79, 3.27, 9.82], [0.79, 4.91, 11.62], [-0.79, 3.27, 12.35], [0.79, 3.27, 13.39], [-0.79, 1.64, 14.12], [0.79, 3.28, 15.93], [-0.79, 1.64, 16.66], [0.79, 4.91, 17.7], [-0.78, 3.27, 18.46], [-0.79, 3.28, 31.08], [2.37, 3.29, 30.84], [0.79, 4.92, 29.54], [0.79, 1.65, 29.52], [2.37, 3.29, 27.96], [-0.78, 3.28, 27.93], [0.79, 1.65, 26.38], [0.79, 4.92, 26.38], [-0.78, 3.28, 24.83], [2.37, 3.28, 24.83], [0.79, 4.92, 23.26], [0.79, 1.64, 23.27], [2.37, 3.28, 21.69], [-0.78, 3.28, 21.71], [0.79, 1.64, 20.18], [0.79, 4.91, 20.17]], "relaxed_positions_A": [[-2.37, 3.27, 7.32], [-0.79, 4.91, 8.08], [0.79, 1.63, 9.06], [2.36, 3.27, 9.82], [0.79, 1.64, 11.62], [2.36, 3.27, 12.35], [-2.36, 3.27, 13.39], [-0.79, 4.91, 14.14], [-2.36, 3.28, 15.95], [-0.79, 4.91, 16.7], [0.79, 1.64, 17.73], [2.36, 3.27, 18.51], [0.79, 3.27, 7.32], [-0.79, 1.63, 8.08], [0.79, 4.91, 9.06], [-0.79, 3.27, 9.82], [0.79, 4.91, 11.62], [-0.79, 3.27, 12.35], [0.79, 3.27, 13.39], [-0.79, 1.64, 14.14], [0.79, 3.27, 15.95], [-0.78, 1.64, 16.7], [0.79, 4.91, 17.73], [-0.79, 3.27, 18.49], [-0.79, 3.27, 31.12], [2.37, 3.28, 30.88], [0.79, 4.91, 29.58], [0.79, 1.64, 29.56], [2.36, 3.28, 28.0], [-0.79, 3.28, 27.96], [0.79, 1.64, 26.41], [0.79, 4.91, 26.41], [-0.78, 3.28, 24.88], [2.37, 3.28, 24.89], [0.79, 4.91, 23.32], [0.79, 1.64, 23.31], [2.36, 3.27, 21.72], [-0.79, 3.27, 21.74], [0.79, 1.64, 20.22], [0.79, 4.91, 20.22]], "largest_force_eV_per_A": 0.014}, "run_times": ["structure search with the learned potential PET-MAD and D3 (40 atoms): 112 s on 16 vCPUs (AMD EPYC).", "r²SCAN+rVV10 relaxation of a slab in our DFT code, 5 runs (16 to 40 atoms): 27 to 190 s each on 16 vCPUs (Intel Xeon).", "r²SCAN+rVV10 single point of a slab in our DFT code, 5 runs (16 to 40 atoms): 25 to 214 s each on 16 vCPUs (Intel Xeon)."]}